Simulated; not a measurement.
{"formula": "CuGa2Te3I", "space_group": "Cm", "property": "refractive index and optical absorption", "method": {"name": "r²SCAN+rVV10 by independent particles, moved to HSE06's gap, without excitons, local fields, phonons or spin–orbit coupling", "program": "dft", "known_error": "In our tests on 54 crystals with direct gaps over 1.2 eV, it missed the refractive index measured below the gap by 3% on average, while Abbe numbers were about a quarter too high, and absorption near the edge was often only half the measured."}, "notes": ["If p, d or f levels of Te and I form a band edge, spin–orbit coupling mixes them, which can brighten a weak or forbidden transition, though not one that parity forbids, and can shrink the spread between polarisations.", "The onsets share the error of HSE06's gap. In our tests on 80 compounds of Cu or Ag, HSE06 missed the measured gap by 0.35 eV on average, and was usually too narrow.", "Coordinates of k are in the reciprocal axes of the conventional cell.", "The remaining notes are on the crystal's structure and ground state.", "r²SCAN binds monovalent Cu in halides too weakly against divalent Cu and the metal, by 0.3 to 0.5 eV for each Cu atom in our tests against measurement. So it makes the real CuCl, CuBr and CuI unstable, and halides with less Cu too stable.", "r²SCAN+rVV10 puts Cu's and Ag's filled d levels too high, so such a compound's gap is typically 0.6 to 1.1 eV too narrow, and can close.", "With spin–orbit coupling a gap in r²SCAN+rVV10 is usually too narrow, so it needn't be nearer the real one than the gap without."], "caution": "Some of these results are doubtful; see the notes after them.", "structure": {"cell": {"a": 13.91, "b": 4.183, "c": 7.371, "beta": 99.05}, "sites": [["Cu", "2a", 0, 0, 0], ["Ga", "2a", 0.2535, 0, 0.7362], ["Ga", "2a", 0.4999, 0, 0.4947], ["Te", "2a", 0.4435, 0, 0.8193], ["Te", "2a", 0.6932, 0, 0.5269], ["Te", "2a", 0.9327, 0, 0.3008], ["I", "2a", 0.1911, 0, 0.0491]], "relaxed_in": "r²SCAN+rVV10", "starting_structure": "a calculated one, made by putting other elements into a structure from the Materials Project or the Crystallography Open Database and relaxing it with the learned potential PET-OMat"}, "values": {"refractive_index_at_long_wavelengths": 2.86, "electronic_permittivity": 8.17, "refractive_index_at_589_nm": 3.3, "refractive_index_at_589_nm_by_polarisation": {"along b": 3.08, "nearly perpendicular to the bc plane": 3.36, "at 4° from c": 3.45}, "birefringence_at_long_wavelengths": 0.059, "birefringence_at_589_nm": 0.366, "abbe_number": null, "onset_of_direct_absorption_at_1_per_μm_eV": 1.69, "onset_above_band_gap_eV": 0.37, "onset_of_direct_absorption_at_10_per_μm_eV": 2.53, "direct_absorption_at_589_nm_per_μm": 5.9, "efficiency_of_an_ideal_solar_cell_0.5_μm_thick_by_direct_absorption_percent": 23.2}, "ground_state": {"method": "r²SCAN+rVV10", "program": "dft", "energy_above_hull_meV_per_atom": 23, "magnetic_order": "none"}, "notes_on_the_results": {"notes": ["Every transition is moved up by 0.64 eV, which makes the least direct gap 1.37 eV, as in HSE06. The band gap in HSE06 is 1.32 eV, and without phonons nothing is absorbed between the two.", "The transition across r²SCAN+rVV10's least direct gap, at a point near k = (0.87, 0, −0.01), is weak: its Kane energy 2|p|²/m is 0.02 eV, as a mean over polarisations. The first transition at that point whose mean Kane energy is 1 eV or more lies 0.52 eV higher.", "Direct absorption that is under 1 per μm, but can still matter in a thick piece, begins at the least direct gap of 1.37 eV.", "Some polarisation reaches 1 per μm at 1.52 eV, and at 1.90 eV all of them do, a spread of 0.38 eV. The first polarisation lies along b and the last nearly perpendicular to the bc plane, 90° apart.", "Up to 8 eV, the mean ε₂, smoothed by 0.1 eV, has peaks of 7.7 at 3.5 eV and 11 at 5.2 eV.", "Light of 589 nm lies above the direct gap, so the index there is the real part of a complex one, which we haven't tested and which can change fast with the wavelength. The mean index rises by 0.2555 from 656 to 486 nm, for an Abbe number of 9.0, which doesn't count, since the crystal absorbs at or near those wavelengths.", "Sunlight (AM1.5G) offers 35.5 mA/cm² above the band gap of 1.32 eV, of which a film 500 nm thick on a mirror, with no reflection at its front, absorbs 24.9. With only the radiative loss of a perfect absorber with that gap, a film's efficiency would be 23.2%.", "Spin–orbit coupling, which is left out, narrows the least direct gap by 0.12 eV, and may move the onsets by as much."]}, "run_times": {"this_property": ["HSE06 single point with band energies (7 atoms, 80 k-points, bands at 4 k-points): 25 s on 16 vCPUs (AMD EPYC).", "r²SCAN+rVV10 single point with independent-particle optics (7 atoms, 160 k-points, 80-point k-mesh for the optics, 93 bands, k·p interpolation between the k-points): 74 s on 4 vCPUs (Intel Xeon).", "r²SCAN+rVV10 single point with independent-particle optics (7 atoms, 160 k-points, 1 k-point for the optics, 12 empty bands): 74 s on 4 vCPUs (Intel Xeon).", "Together these used 17 vCPU-minutes."]}}